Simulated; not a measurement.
{"formula": "GaP", "space_group": "P6_3mc", "property": "large polarons", "method": {"name": "r²SCAN, by Fröhlich's model and Feynman's solution of it, from the band masses, the Born charges and the vibrations at Γ", "program": "dft", "known_error": "In our tests on six simple semiconductors and halides, the electrons' coupling lay within 20% of the value that follows from measurements in five (listed by Devreese, arXiv:cond-mat/0004497) and was half of it in CuCl (whose measured phonon we took from memory), and holes, edges of d or f bands and compounds of Pb, Bi or Po weren't tested."}, "notes": ["Masses are in electron masses, at the polar phonons' energy from each band edge, and α is the Fröhlich coupling. The model leaves out short-range forces, which can trap a carrier whatever its α.", "The remaining notes are on the crystal's structure and ground state.", "The gap in r²SCAN is typically 20 to 30% too narrow, by our tests."], "values": {"electron_frohlich_coupling": null, "electron_polaron_binding_meV": null, "electron_polaron_mass_m_e": null, "hole_frohlich_coupling": 0.222, "hole_polaron_binding_meV": 11, "hole_polaron_mass_m_e": 0.61, "mean_longitudinal_polar_phonon_meV": 49}, "structure": {"cell": {"a": 3.843, "c": 6.334}, "sites": [["Ga", "2b", "1/3", "2/3", 0], ["P", "2b", "1/3", "2/3", 0.3739]], "relaxed_in": "r²SCAN", "starting_structure": "a calculated one from the Open Quantum Materials Database"}, "ground_state": {"method": "r²SCAN", "program": "dft", "energy_above_hull_meV_per_atom": 10, "magnetic_order": "none"}, "notes_on_the_results": {"notes": ["ε∞ is 9.19 and ε₀ is 11.1, and 1/ε∞ − 1/ε₀, as a mean over directions, is 0.0189. The longitudinal polar modes that screen most lie at about 49 meV.", "Electrons, at Γ: the conductivity mass is 0.19, and α uses ⟨√m⟩² = 0.23. Summed over the polar modes, α is 0.15, and with a mean phonon of 49 meV the length √(ħ/2mω) is 18.5 Å. The polaron is bound by 7.4 meV, and its mass is 0.20. With the band's anisotropy, the coupling is taken to add to the polaron's mass as α = 0.18 would in a round band. By direction and band, the masses run from about 0.14 to 0.96 or more, so one mass stands for them only roughly. None of these numbers for the electrons counts as a value, since in r²SCAN another valley, or a flat stretch of the band, lies within 0.05 eV of their edge, and the model leaves that out.", "Holes, at Γ: the conductivity mass is 0.58, and α uses ⟨√m⟩² = 0.49, over 2 bands. Summed over the polar modes, α is 0.22, and with a mean phonon of 49 meV the length √(ħ/2mω) is 12.5 Å. The polaron is bound by 10.9 meV, and its mass is 0.61. With the band's anisotropy, the coupling is taken to add to the polaron's mass as α = 0.25 would in a round band. By direction and band, the masses run from about 0.12 to 0.90 or more, so one mass stands for them only roughly.", "The remaining notes are on the crystal's structure and ground state.", "The crystal lies 10 meV per atom above another structure of this formula, a measured one (COD 9008846) in space group F-43m."]}, "run_times": {"this_property": ["r²SCAN DFPT Γ-point phonons, permittivity and Born charges with their ground state (4 atoms, 245 k-points, 1,568-point k-mesh for the field's response in a reduced basis): 2.5 min on 4 vCPUs (AMD EPYC).", "r²SCAN single point with band energies, 4 runs (4 atoms, 144 k-points): from 3 s (bands at 15 k-points) to 4 s (bands at 30 k-points) on 4 vCPUs, summing to 15 s.", "Together these used 11 vCPU-minutes."]}}